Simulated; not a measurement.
{"material": "Ni₃Si on diamond(001)", "family": "contacts to diamond", "design": {"semiconductor": "diamond", "face": "(001)", "contact": "Ni3Si", "termination": null}, "name": "Ni₃Si on diamond(001)", "semiconductor": "diamond", "semiconductor_face": "(001)", "contact": "Ni3Si", "contact_structure": "Cu₃Au type", "contact_space_group": "Pm-3m", "spin": "none, so any magnetic order is left out", "terminating_element": null, "segregated_element": null, "method": "Periodic cells of alternating semiconductor and contact, each with two interfaces and its own orientation of the contact, which takes the strain. The learned potential PET-MAD chose each cell's endings and arrangement. Our DFT code then relaxed all but the semiconductor's middle in r²SCAN (PAW, 480 eV). A barrier joins r²SCAN's Fermi level to the bulk's HSE06 band edges through the electrostatic potential in that middle, with spin–orbit coupling in the valence edge. It and the interface energy are means of the cell's two interfaces. The interface energy is against the bulk semiconductor and the strained contact, whose strain energy is the learned potential's, at the chemical potentials given, which are in the middle of any range that is left free, and against the pure element for any added atoms. That with no reservoir has each cell at the potentials that favour it least, of those that the two crystals allow. A relaxation has settled once its forces are under 0.12 eV/Å and the next step promises under 0.03 eV, or once they are under 0.35 eV/Å and two steps have gained under 0.03 eV.", "check_against_measurements": {"summary": "This method failed its comparison with measurements on such contacts. Against published hole barriers of 38 contacts on bare or terminated diamond, it was 0.62 eV off (root mean square), and 0.31 eV too high on average. The difference between two contacts or terminations was 0.66 eV off, which ties with the 0.67 eV of predicting none. Compounds and interface energies are unchecked. That comparison came before terminated faces were made to keep their order, and a rerun of most of those cases was no better. The calculated gap is 5.30 eV, against a measured 5.47 (as quoted by Baumann and Nemanich, Journal of Applied Physics 83, 2072, 1998). So these values are this method's, and aren't known to be a real contact's.", "properties": {}}, "notes": ["with one cell, the barrier is that of the arrangement found, and another search could give a different one", "every interface is clean and at 0 K; the search lets the outer 3 to 4 Å of each crystal mix, which for a reactive metal can take up most or all of the contact, as that may be only 11 Å thick", "the search is short and can miss the lowest arrangement, and the barriers have no image lowering or band bending", "the k-mesh is shifted to leave out the zone's centre, so states at a band's very edge aren't sampled; a negative barrier means that the Fermi level lies in the band, and its size is rough", "VASP supplied the band edges' small steps from the k-mesh to the true extrema, and the spin–orbit shift"], "electron_barrier_eV": 4.44, "hole_barrier_eV": 0.86, "hse06_band_gap_eV": 5.3, "interface_energy_J_per_m2": 3.49, "interface_energy_with_no_reservoir_J_per_m2": 3.86, "values_are": "means over the cells", "cells_without_a_result": 0, "barrier_standard_error_eV": 0.14, "barrier_standard_error_is": "from the 0.14 eV by which such a contact's cells usually scatter", "chemical_potentials_against_the_elements_eV": {"C": 0.0, "Ni": -0.29, "Si": -0.87}, "cells": [{"contact_face": "(100)", "contact_strains_percent": [2.8, 2.8], "area_angstrom2": 25.4, "formula": "C80Ni28Si8", "electron_barrier_eV": 4.44, "hole_barrier_eV": 0.86, "interface_energy_J_per_m2": 3.49, "k_mesh": [6, 6, 1], "largest_force_eV_per_angstrom": 0.334, "relaxation_settled": true, "thickest_mixed_layer_angstrom": 0.0, "contact_atoms": 36, "contact_atoms_over_3.6_angstrom_from_the_semiconductors": 20, "structure_from_the_learned_potential": {"lattice_angstrom": [[5.035, 0.0, 0.0], [0.0, 5.035, 0.0], [0.002, -1.267, 33.31]], "species": ["Ni", "Ni", "Si", "Si", "Ni", "Ni", "Ni", "Ni", "C", "C", "C", "C", "C", "C", "C", "C", "C", "C", "C", "C", "C", "C", "C", "C", "C", "C", "C", "C", "C", "C", "C", "C", "C", "C", "C", "C", "C", "C", "C", "C", "C", "C", "C", "C", "C", "C", "C", "C", "C", "C", "C", "C", "C", "C", "C", "C", "C", "C", "C", "C", "C", "C", "C", "C", "C", "C", "C", "C", "C", "C", "C", "C", "C", "C", "C", "C", "C", "C", "C", "C", "C", "C", "C", "C", "C", "C", "C", "C", "Ni", "Ni", "Ni", "Ni", "Si", "Si", "Ni", "Ni", "Ni", "Ni", "Ni", "Ni", "Ni", "Ni", "Si", "Si", "Ni", "Ni", "Ni", "Ni", "Ni", "Ni", "Si", "Si", "Ni", "Ni", "Ni", "Ni"], "cartesian_positions_angstrom": [[2.517, 5.036, -11.168], [5.035, 2.518, -11.168], [5.037, 5.038, -11.154], [2.519, 2.52, -11.154], [3.778, 3.78, -9.426], [3.777, 1.262, -9.426], [1.26, 1.261, -9.428], [1.259, 3.777, -9.426], [3.769, 5.04, -7.984], [3.788, 2.525, -7.981], [1.243, 2.518, -7.982], [1.268, 5.039, -7.989], [2.513, 2.521, -7.138], [5.042, 5.032, -7.143], [5.035, 2.524, -7.13], [2.516, 5.037, -7.136], [5.035, 3.78, -6.233], [2.514, 1.256, -6.228], [5.041, 1.259, -6.228], [2.515, 3.779, -6.226], [1.262, 1.258, -5.345], [3.778, 3.782, -5.34], [3.772, 1.257, -5.335], [1.257, 3.781, -5.343], [1.262, 5.036, -4.444], [1.26, 2.52, -4.45], [3.774, 5.034, -4.448], [3.776, 2.524, -4.454], [2.518, 2.518, -3.561], [2.518, 0.0, -3.561], [0.0, 2.518, -3.561], [0.0, 0.0, -3.561], [2.518, 3.777, -2.67], [2.518, 1.259, -2.67], [0.0, 3.777, -2.67], [0.0, 1.259, -2.67], [3.777, 1.259, -1.78], [3.777, 3.777, -1.78], [1.259, 1.259, -1.78], [1.259, 3.777, -1.78], [3.777, 2.518, -0.89], [3.777, 5.036, -0.89], [1.259, 2.518, -0.89], [1.259, 5.036, -0.89], [0.0, 0.0, 0.0], [0.0, 2.518, 0.0], [2.518, 0.0, 0.0], [2.518, 2.518, 0.0], [0.0, 1.259, 0.89], [0.0, 3.777, 0.89], [2.518, 1.259, 0.89], [2.518, 3.777, 0.89], [1.259, 3.777, 1.78], [1.259, 1.259, 1.78], [3.777, 3.777, 1.78], [3.777, 1.259, 1.78], [1.259, 0.0, 2.67], [1.259, 2.518, 2.67], [3.777, 0.0, 2.67], [3.777, 2.518, 2.67], [2.518, 2.518, 3.561], [2.518, 0.0, 3.561], [5.036, 2.518, 3.561], [5.036, 0.0, 3.561], [2.516, 3.776, 4.45], [0.003, 3.774, 4.448], [-0.002, 1.257, 4.45], [2.52, 1.263, 4.448], [3.777, 1.262, 5.341], [1.258, 3.78, 5.338], [3.777, 3.775, 5.336], [1.259, 1.257, 5.332], [3.775, 2.521, 6.224], [1.263, 2.517, 6.218], [3.78, -0.002, 6.23], [1.26, 5.037, 6.232], [0.002, 2.519, 7.105], [2.517, 2.518, 7.112], [0.002, -0.002, 7.117], [2.52, 5.04, 7.113], [5.042, 1.258, 8.021], [2.519, 3.784, 8.013], [0.012, 3.778, 8.025], [2.524, 1.256, 8.024], [3.77, 3.776, 8.866], [1.258, 1.261, 8.873], [1.278, 3.78, 8.874], [3.79, 1.258, 8.873], [1.262, 2.517, 10.318], [3.78, 2.517, 10.316], [1.262, 0.0, 10.318], [3.78, 5.032, 10.315], [2.521, 1.256, 12.044], [5.039, 3.774, 12.044], [5.037, 1.256, 12.058], [2.52, 3.773, 12.058], [3.778, 2.514, 13.728], [1.26, 5.031, 13.728], [3.778, 5.031, 13.728], [1.261, 2.513, 13.728], [5.037, 1.254, 15.414], [2.519, 3.772, 15.414], [2.522, 1.255, 15.415], [5.04, 3.773, 15.415], [3.778, 2.513, 17.099], [1.26, 5.03, 17.099], [3.778, 5.03, 17.1], [1.26, 2.512, 17.1], [5.037, 1.253, 18.784], [2.519, 3.77, 18.784], [2.522, 1.254, 18.785], [5.04, 3.772, 18.785], [3.778, 2.511, 20.471], [1.26, 5.029, 20.471], [3.778, 5.028, 20.471], [1.26, 2.51, 20.471]]}, "structure_relaxed_in_r2scan": {"lattice_angstrom": [[5.035, 0.0, 0.0], [0.0, 5.035, 0.0], [-0.0, -1.263, 33.305]], "species": ["Ni", "Ni", "Si", "Si", "Ni", "Ni", "Ni", "Ni", "C", "C", "C", "C", "C", "C", "C", "C", "C", "C", "C", "C", "C", "C", "C", "C", "C", "C", "C", "C", "C", "C", "C", "C", "C", "C", "C", "C", "C", "C", "C", "C", "C", "C", "C", "C", "C", "C", "C", "C", "C", "C", "C", "C", "C", "C", "C", "C", "C", "C", "C", "C", "C", "C", "C", "C", "C", "C", "C", "C", "C", "C", "C", "C", "C", "C", "C", "C", "C", "C", "C", "C", "C", "C", "C", "C", "C", "C", "C", "C", "Ni", "Ni", "Ni", "Ni", "Si", "Si", "Ni", "Ni", "Ni", "Ni", "Ni", "Ni", "Ni", "Ni", "Si", "Si", "Ni", "Ni", "Ni", "Ni", "Ni", "Ni", "Si", "Si", "Ni", "Ni", "Ni", "Ni"], "cartesian_positions_angstrom": [[2.518, 5.039, -11.171], [5.036, 2.521, -11.171], [5.036, 5.039, -11.149], [2.518, 2.521, -11.149], [3.777, 3.78, -9.447], [3.777, 1.262, -9.448], [1.26, 1.262, -9.447], [1.26, 3.78, -9.447], [3.771, 5.039, -7.982], [3.779, 2.52, -7.983], [1.257, 2.521, -7.982], [1.265, 5.039, -7.981], [2.519, 2.521, -7.142], [5.035, 5.033, -7.144], [5.036, 2.522, -7.138], [2.519, 5.032, -7.137], [5.038, 3.779, -6.222], [2.519, 1.261, -6.227], [5.03, 1.257, -6.23], [2.515, 3.775, -6.22], [1.257, 1.258, -5.351], [3.778, 3.776, -5.343], [3.781, 1.258, -5.342], [1.256, 3.775, -5.332], [1.258, 5.042, -4.452], [1.259, 2.51, -4.451], [3.776, 5.033, -4.451], [3.783, 2.518, -4.449], [2.518, 2.518, -3.561], [2.518, 0.0, -3.561], [0.0, 2.518, -3.561], [0.0, 0.0, -3.561], [2.518, 3.777, -2.67], [2.518, 1.259, -2.67], [0.0, 3.777, -2.67], [0.0, 1.259, -2.67], [3.777, 1.259, -1.78], [3.777, 3.777, -1.78], [1.259, 1.259, -1.78], [1.259, 3.777, -1.78], [3.777, 2.518, -0.89], [3.777, 5.036, -0.89], [1.259, 2.518, -0.89], [1.259, 5.036, -0.89], [0.0, 0.0, 0.0], [0.0, 2.518, 0.0], [2.518, 0.0, 0.0], [2.518, 2.518, 0.0], [0.0, 1.259, 0.89], [0.0, 3.777, 0.89], [2.518, 1.259, 0.89], [2.518, 3.777, 0.89], [1.259, 3.777, 1.78], [1.259, 1.259, 1.78], [3.777, 3.777, 1.78], [3.777, 1.259, 1.78], [1.259, 0.0, 2.67], [1.259, 2.518, 2.67], [3.777, 0.0, 2.67], [3.777, 2.518, 2.67], [2.518, 2.518, 3.561], [2.518, 0.0, 3.561], [5.036, 2.518, 3.561], [5.036, 0.0, 3.561], [2.523, 3.778, 4.449], [-0.002, 3.776, 4.451], [-0.001, 1.259, 4.449], [2.522, 1.258, 4.452], [3.779, 1.263, 5.344], [1.262, 3.771, 5.336], [3.776, 3.773, 5.344], [1.26, 1.26, 5.339], [3.781, 2.515, 6.24], [1.257, 2.519, 6.233], [3.776, 0.002, 6.232], [1.26, 5.033, 6.223], [0.004, 2.52, 7.125], [2.516, 2.514, 7.117], [0.005, 0.001, 7.112], [2.515, 5.036, 7.113], [5.031, 1.258, 8.031], [2.516, 3.775, 8.027], [0.001, 3.782, 8.034], [2.52, 1.258, 8.034], [3.772, 3.777, 8.872], [1.254, 1.258, 8.871], [1.262, 3.777, 8.873], [3.779, 1.259, 8.876], [1.258, 2.517, 10.338], [3.776, 2.518, 10.34], [1.258, 0.0, 10.338], [3.776, 5.035, 10.339], [2.517, 1.258, 12.04], [5.035, 3.776, 12.04], [5.035, 1.258, 12.062], [2.517, 3.776, 12.062], [3.776, 2.517, 13.727], [1.258, 5.035, 13.728], [3.776, 5.035, 13.727], [1.258, 2.517, 13.727], [5.035, 1.258, 15.409], [2.518, 3.776, 15.409], [2.518, 1.258, 15.421], [5.035, 3.776, 15.421], [3.777, 2.517, 17.098], [1.259, 5.034, 17.098], [3.777, 5.034, 17.098], [1.259, 2.517, 17.098], [5.036, 1.258, 18.788], [2.518, 3.775, 18.788], [2.518, 1.258, 18.775], [5.036, 3.776, 18.775], [3.777, 2.517, 20.469], [1.259, 5.034, 20.469], [3.777, 5.034, 20.469], [1.259, 2.516, 20.469]]}}], "notes_on_the_results": {"notes": ["the search could add or remove atoms at the chemical potentials given, as if from a reservoir, and the interface energy includes what that gained; had the two crystals been their only source, with pure elements left over, the same cells would give 3.86 J/m², or less if those elements reacted in turn"]}, "run_times": ["structure search with the learned potential PET-MAD (116 atoms): 803 s on 16 vCPUs (AMD EPYC).", "r²SCAN relaxation in our DFT code (116 atoms): 214 s on 16 vCPUs (AMD EPYC).", "r²SCAN single point in our DFT code (116 atoms): 441 s on 16 vCPUs (Intel Xeon)."]}